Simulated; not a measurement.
{"property": "XPS core-level shifts at a defect", "host": "zinc-blende GaAs", "formula": "GaAs", "space_group": "F-43m", "defect": "Te on a site of As", "symbol": "Te_As(+1)", "charge": 1, "series": ["Core-level shifts of the host's atoms around a guest on a site of As in zinc-blende GaAs"], "method": "Every value is calculated by DFT, and not measured, in the plane-wave PAW program VASP 6.6.1. The cell has 216 sites, on a lattice from r²SCAN in our DFT code, with one mean-value k-point, a cutoff of 410 eV, a finer grid for the density than usual and the PAW files As_GW, Ga_GW and Te_GW. The Ga that gets a hole has Ga_d_GW instead, whose d shell is in the valence, both with the hole and without, but not in the relaxation or the table of atoms. The start is the lowest state of this charge in an earlier search of many sites, shapes and spins, in r²SCAN and HSE06. Its relaxation is in the meta-GGA r²SCAN, as a closed shell. That state's bonds, charges and core levels are used to choose at most three atoms, within 5.5 Å of the defect. On that structure, r²SCAN, the screened hybrid HSE06 and the GGA PBEsol give each one's binding energy as the difference of two total energies (ΔSCF), without and with a whole core hole. Its electron leaves the cell, the valence electrons relax, and the atoms and the other core electrons are held. The hole has no spin, and there is no spin–orbit coupling. Such an energy holds a constant of the PAW file, so only its shift is given, from a reference in the same supercell. Our own code aligns each cell with the perfect one by its far atoms' core levels, and takes out the potential of a charged defect's images, as Kumagai and Oba's point charges (Phys. Rev. B 89, 195205) in the crystal's calculated static permittivity. Bader charges are from critic2, with the smooth valence density summed in the whole density's basins, so they can differ from all-electron ones. The warm-ups start from neutral atoms' density, which in a charged cell draws a harmless warning from VASP's mixer (BRMIX).", "definitions": "A positive shift is to a higher binding energy. It's that between two peaks of one sample, with one Fermi level, in the limit of few defects. A defect that moves the Fermi level also moves all the peaks together, which isn't counted. A charged defect's own potential is counted, with no screening by free carriers or by a nearby defect of the other sign. The initial-state part is from the Kohn–Sham core level in the ground state, and the screening part is the rest, which is negative where the electrons screen the hole better than at the reference. The final state is the one that an SCF with a closed shell reached, and there are no satellites, widths or intensities. Few atoms lie beside a dilute defect, so a shift doesn't show that its peak could be seen. A small v is a vacancy.", "lab_check": "This method missed its lab check, whose mark was a mean miss of 25%. On 36 shifts of a host's atom with one or two known bonds changed, r²SCAN's mean miss was 0.63 eV, or 56% of the measured shifts' mean size (59% in HSE06 and 52% in PBEsol). Of the 34 that were measured at 0.3 eV or more, it gave 33 the right sign and 1 almost no shift, but it gave the smaller shift of Si–H in silicon the wrong sign. All are lines of O, C, Si, Ge or As, so no metal's line was checked, and none was measured at a lone defect in a bulk crystal. They are of the same bond at a surface, at an interface or in a film, where its strain, screening and charge differ. Our shift was too large in 13 of the 14 where our defect was charged (mostly O–H), and too small in 15 of the 22 where it was neutral. On 6 shifts between two forms of a guest, mostly in heavily doped or implanted samples, r²SCAN's mean miss was 2.55 eV (89%), with every sign right. Most of that miss is from two shifts in SiO₂ between forms of opposite charge, which it made about 2.5 times too large.", "known_error": "In our tests in r²SCAN, a cell about twice as large moved 35 shifts at 16 charged defects by a mean 0.02 eV (1.5% of their mean size) and at most 0.08, and 12 shifts at 6 neutral ones by a mean 0.04 eV (6%) and at most 0.15, at a deep defect in silicon. A cutoff of 600 eV with harder PAW files for the light elements moved 20 shifts by a mean 0.01 eV (0.7%). Like atoms' core levels in the perfect cells differ by up to 0.04 eV, and mostly by under 0.01, so a shift of under 0.1 eV means little. Searching 61 defects again, with three times the random moves, found a lower state at 7 of their 183 stable charges (4%).", "notes": ["Te's own line isn't given, as this defect is the reference for Te's other forms in this crystal.", "With one k-point, atoms that should be alike beside a deep defect in silicon can differ in their places and shifts, and the most shifted of them is the one given. This host's narrow gap probably gives it the same error.", "This PAW file for As freezes the shallow 3d shell that holds the hole, which can put its shifts off, above all beside O or F. "], "lines": [{"line": "Ga 2p", "atom": "Ga4", "which": "the Ga whose bonds the defect changes most, or one of several such, which is on or near a site of its own, 2.7 Å from the nearest part of the defect", "neighbours_in_r²SCAN": "3 As at 2.43 Å and 1 Te at 2.68 Å", "Bader_charge_in_r²SCAN_e": 0.65, "against": "the line of Ga in the perfect crystal", "shift_eV": {"r²SCAN": 0.47, "HSE06": 0.48, "PBEsol": 0.43}, "agreement_between_methods": "The three methods agree on the sign. They span 0.05 eV, or 11% of their mean size.", "parts_in_r²SCAN_eV": {"initial_state": 0.47, "screening": 0.0}, "alignment_and_images_included_in_r²SCAN_eV": 0.2, "reference_sites_in_r²SCAN": [{"neighbours": "4 As at 2.45 Å", "Bader_charge_e": 0.67}]}, {"line": "As 3d", "atom": "As16", "which": "of the As at and around the defect, the one with the largest initial-state shift, which is on or near a site of its own, 4.1 Å from the nearest part of the defect", "neighbours_in_r²SCAN": "4 Ga at 2.43 to 2.46 Å", "Bader_charge_in_r²SCAN_e": -0.66, "against": "the line of As in the perfect crystal", "shift_eV": {"r²SCAN": 0.27, "HSE06": 0.28, "PBEsol": 0.26}, "agreement_between_methods": "The three methods agree on the sign. They span 0.02 eV, or 7% of their mean size.", "parts_in_r²SCAN_eV": {"initial_state": 0.27, "screening": 0.0}, "alignment_and_images_included_in_r²SCAN_eV": 0.2, "reference_sites_in_r²SCAN": [{"neighbours": "4 Ga at 2.45 Å", "Bader_charge_e": -0.67}]}], "structure_in_r²SCAN": {"shape": "One Te lies on a 4-fold site of As, with 4 Ga at 2.68 Å.", "largest_force_eV_per_Å": 0.02, "triplet_above_the_closed_shell_at_this_structure_and_k_point_eV": 1.54, "nearest_and_most_shifted_atoms": {"columns": "atom, x, y and z (Å from the defect's middle), Bader charge (e), and initial-state shift (eV; As 3d and Ga 2p) from its own site in the perfect crystal, or for one of the defect's own atoms from its reference. The initial-state shifts of Ga are rough here, with the d shell frozen, which has moved them by up to 0.6 eV, or more than their size", "rows": ["Te1 0.000 0.000 0.000 -0.49 –", "Ga2 1.547 -1.547 1.547 +0.65 +0.46", "Ga3 -1.549 1.549 1.547 +0.65 +0.46", "Ga4 -1.549 -1.547 -1.549 +0.65 +0.46", "Ga5 1.547 1.549 -1.549 +0.65 +0.46", "As6 2.863 -0.012 -2.864 -0.66 +0.27", "As7 0.012 2.864 2.864 -0.66 +0.27", "As8 0.012 -2.863 -2.864 -0.66 +0.27", "As9 2.864 0.012 2.864 -0.66 +0.27", "As10 -2.864 -0.012 2.864 -0.66 +0.27", "As11 2.864 -2.864 -0.012 -0.66 +0.27", "As12 2.864 2.865 0.012 -0.66 +0.27", "As13 -0.012 -2.864 2.864 -0.66 +0.27", "As14 -2.865 -2.864 0.012 -0.66 +0.27", "As15 -0.015 2.865 -2.865 -0.66 +0.27", "As16 -2.865 2.865 -0.015 -0.66 +0.27"]}, "primitive_cell_Å": ["2.8340 -2.8341 0.0000", "-2.8340 0.0000 -2.8340", "2.8340 2.8341 0.0000"], "supercell_matrix": [[3, 6, 3], [3, 0, 3], [3, 0, -3]], "nearest_image_Å": 17}, "run_times": ["r²SCAN relaxation in VASP, with core levels and a triplet's single point (216 atoms): 887 s on 16 vCPUs (AMD EPYC).", "r²SCAN relaxation of the perfect cell in VASP, with core levels (216 atoms): 655 s on 16 vCPUs (AMD EPYC).", "r²SCAN single point in VASP, and its Bader charges in critic2, 2 runs (216 atoms): 630 to 976 s each on 16 vCPUs (AMD EPYC).", "r²SCAN single points without a core hole and with each, in VASP, from a semilocal warm-up, 4 runs (216 atoms): 608 to 1,392 s each on 16 vCPUs (AMD EPYC, Intel Xeon).", "HSE06 single point without a core hole, in VASP, from a semilocal warm-up, 4 runs (216 atoms): 1,531 to 2,858 s each on 16 vCPUs (AMD EPYC, Intel Xeon).", "HSE06 single point with a core hole, in VASP, from a semilocal warm-up, 4 runs (216 atoms): 1,537 to 2,286 s each on 16 vCPUs (AMD EPYC, Intel Xeon).", "PBEsol single points without a core hole and with each, in VASP, from a semilocal warm-up, 4 runs (216 atoms): 408 to 1,064 s each on 16 vCPUs (AMD EPYC).", "PBEsol single point without a core hole, in VASP, from a semilocal warm-up (216 atoms): 140 s on 16 vCPUs (Intel Xeon)."]}